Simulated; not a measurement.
{"subject": "A step of wet etching: the Ta–O bond of TaO(OH)₂–OTaO(OH)₂, attacked in water by NH₃, with 3 further water molecules", "context": "The cluster is a free molecule that stands for one site of Ta₂O₅, with no lattice to hold it. A metal starts with at most four neighbours here, fewer than it has in many solids, and so may react far more easily than its film. Its levels include its uptake of water, which is taken to be fast, so they aren't like for like with a nonmetal's. It can take up only the case's own few waters, which it shares with any second metal, so it may still have too few. The etchant is met in ammonia and the SC-1 clean. Clusters and etchants are crossed systematically, so this needn't be a workable etch, and one step's rate isn't a film's etch rate.", "cluster_smiles": "[O]=[Ta]([OH])([OH])[O:2][Ta:1](=[O])([OH])[OH]", "etchant_smiles": "[NH3:3]", "numbered_atoms": "1 is the centre, 2 leaves it, and 3 or an atom like it attacks. Protons on N, O, S and halogens are free to move, so the names are of the starting forms.", "total_charge": 0, "method": {"search": "A learned potential (OrbMol-v2), with a correction for the solvent that we fitted to DFT, searched at random for the complexes, intermediates and saddles, with protons passing directly or by way of the other molecules. It kept only paths on which the named etchant breaks the named bond, though a water may bind the centre too, and which leave the cluster's other bonds whole. So an attack by another of the molecules, on another bond or on a capping group may be faster. It also left out structures with a further bridge to a metal, which can be much lower. Most of that search ran on a quicker network that we taught to copy the potential, which then refined the lowest. A second search tried more of the waters on each metal, and other ways of sharing them and their protons, at the minima and saddles of the likelier paths, and a third did so again at those that then seemed to decide the barrier. DFT converged those that seemed clearly lower, and ωB97M-V chose among them. B3LYP-D4 binds each of a metal's ligands about 10 kJ/mol more weakly than ωB97M-V. That, and its liking for H₃O⁺, were then allowed for in choosing those forms, the paths and the side wells. All structures are closed shells, so no path by way of radicals, or of the solid's own electrons and holes, was searched.", "structures_and_vibrations": "B3LYP-D4 in PySCF, in a C-PCM continuum of water with SMD's radii (but at least 2 Å for metals), then converged the lowest candidates, followed each saddle downhill to both its ends by relaxations in short steps, and gave the vibrations, by differences of its forces. Its basis is def2-SVP on H to F, and def2-TZVP on heavier atoms without the main groups' f functions, with diffuse functions on N, chalcogens and halogens. Every structure, vibration and energy here is from DFT or beyond. ", "energies": "Final energies are single points by PySCF, in the def2-TZVPD basis with density fitting, in SMD's continuum of water at 25 °C, with SMD18's radii for Br and I and at least 2 Å for each metal. Elements past Kr have def2's scalar-relativistic core potentials, and there is no other relativity, no spin–orbit coupling and no counterpoise correction. The second continuum is C-PCM, with 1.2 times the van der Waals radii (1.32 Å for H, and at least 2.4 Å for metals) and no surface tensions. The values in a vacuum are on the same structures. There most ions with two or more negative charges don't bind their last electrons, which only the basis holds in. CCSD(T) is a composite estimate of its basis limit in a vacuum, with ωB97M-V's solvation energy added: Hartree–Fock in quadruple zeta, MP2's correlation extrapolated from triple and quadruple zeta (both by PySCF), and Psi4's DLPNO-CCSD(T) less its local MP2 in triple zeta, with its normal cut-offs, but for a tight one on pairs and looser ones on triples. The bases are jun-cc-pV(n+d)Z for H, B to F and Al to Cl, cc-pwCVnZ for the d block, and aug-cc-pwCVnZ less its highest diffuse shell for the heavier p block, with core potentials from Cu on. The d block's outer cores and the heavier p block's d shells are correlated, and other cores are frozen. On 14 small reactions of ours, the local approximation was 0.014 eV (0.6% of their mean size) from canonical CCSD(T) on average, and at most 0.04 eV (3%), and bound every complex a little too weakly.", "charges_and_bond_orders": "Charges, Wiberg's bond orders (both in intrinsic atomic orbitals) and frontier levels are ωB97M-V's in SMD. Atoms are numbered by their lines in that point's own structure, and angles are in degrees.", "free_energies": "A free energy adds to each method's energy the zero-point and thermal terms of a rigid rotor and harmonic oscillator, with Grimme's free-rotor entropy for soft modes, at 1 mol/L. Each state is the lowest arrangement that was found for it, with no symmetry number or entropy of conformers, so values are for one bond. Changes of conformer and of hydrogen bonds, the moves of protons away from an intermediate's centre or within the reactants' and products' complexes, and a metal's uptake of water are all taken to be fast.", "barriers_and_rates": "The barrier is the largest rise in free energy along the path, from the separate reactants, their complex, or any intermediate that is reached before that rise's top. B3LYP-D4, with estimated thermal terms, judges which minima off the path are so reached. But where such a minimum seemed deep enough to raise the barrier, and its way in lay within about 30 kJ/mol of that top, ωB97M-V at 25 °C settles it for all methods. Every method's barrier is along the path that is lowest by ωB97M-V, which needn't be its own lowest. Rates are Eyring's, with no tunnelling or recrossing. The continuum is that of pure water at 25 °C at every temperature, which is a rough stand-in for a hot or concentrated bath, and its own entropy is counted in the energy. Bringing molecules together costs a gas's entropy here, so a barrier from the separate reactants probably grows too fast with temperature, by roughly 15 kJ/mol in 100 K, and these rates give no reliable activation energy."}, "known_errors": "These calculations missed their check against measurements, in every method. On 31 measured rates of molecules in water, ωB97M-V's barriers are 13 kJ/mol (17%) off on average, which is over a hundredfold in rate. It orders 49 of 53 clearly different pairs of molecules' rates rightly, but its differences are about as far off as the measured ones are large. Against 19 etch rates of Si, Ge and their compounds, each taken as one site's barrier, it's 27 kJ/mol (30%) off, and orders only 16 of 21 clear pairs rightly, so it doesn't predict selectivities. Its 22 activation energies are 30 kJ/mol (51%) too low on average. No molecule tested an oxidation, fluoride's attack on Si, or any bond of Si or Ge but Si–O, and nothing tested HfO₂, ZrO₂, a low-k film or any III–V compound but AlN. For metals, ωB97M-V's barriers are 15 kJ/mol (29%) too low on average for eight exchanges on dissolved Al and Ga. Against nine etch rates of metals' oxides they are 44 (54%) too low, and order only 8 of 14 clear pairs rightly. In our own tests, three new searches in place of the one, with an earlier and less thorough way of following them up, moved 102 barriers by 4 kJ/mol (6%) on average, 13 of them by over 10, and by at most 26. Converging and vibrating the structures again in a triple-zeta basis on every atom moved 21 smaller cases' barriers by 1.2 kJ/mol (1.4%) on average, and by at most 4. The forces leave out the grid's response. Adding it, on a finer grid, moved 34 structures' free energies by 0.3 kJ/mol on average (0.4% of a typical barrier), and by at most 3.", "separate_reactants": {"about": "The zero of every level is the cluster alone at 1 mol/L, and the etchant together with its waters at 1 mol/L, each in the continuum. Its metal has taken up no more water there, so the other levels include any that it then binds.", "cluster": {"centre": "Ta6", "centre's_charge": 2.02, "centre's_neighbours": [{"atoms": "Ta6–O5", "group": "O(Ta), which leaves", "length_ang": 1.925, "bond_order": 0.86, "charge": -0.82, "hydrogen_bonds_accepted": 0}, {"atoms": "Ta6–O7", "group": "O", "length_ang": 1.758, "bond_order": 1.72, "charge": -0.82, "hydrogen_bonds_accepted": 0, "angle_from_the_leaving_atom": 108}, {"atoms": "Ta6–O8", "group": "OH", "length_ang": 1.923, "bond_order": 0.92, "charge": -0.82, "hydrogen_bonds_accepted": 0, "angle_from_the_leaving_atom": 110}, {"atoms": "Ta6–O9", "group": "OH", "length_ang": 1.923, "bond_order": 0.91, "charge": -0.82, "hydrogen_bonds_accepted": 0, "angle_from_the_leaving_atom": 110}], "highest_filled_eV": -11.182, "lowest_empty_eV": 0.544}, "etchant_with_its_waters": {"molecules": "NH₃ + 3 H₂O", "highest_filled_eV": -10.594, "imaginary_modes_counted_as_real_per_cm": ["14i"]}}, "mechanism": "binding first: the metal takes a new group, beside its waters or in place of one, and the bond breaks afterwards", "lowest_path_found": [{"point": "the reactants' complex", "molecules": "Ta₂H₉O₁₀⁻ + NH₄⁺", "free_energy_at_25_C_kJ_per_mol": {"ωB97M-V": -79.2, "PBE0-D3(BJ)": -64.3, "r²SCAN-D4": -82.3, "LC-ωPBE-D3(BJ)": -79.6, "ωB97M-V in C-PCM": -113.0}, "energy_without_thermal_terms_by_ωB97M-V_kJ_per_mol": -172.6, "centre": "Ta6", "centre's_charge": 1.89, "centre's_neighbours": [{"atoms": "Ta6–O5", "group": "O(Ta), which leaves", "length_ang": 1.95, "bond_order": 0.81, "charge": -0.85, "hydrogen_bonds_accepted": 0}, {"atoms": "Ta6–O7", "group": "OH₂", "length_ang": 2.259, "bond_order": 0.31, "charge": -0.72, "hydrogen_bonds_accepted": 0, "angle_from_the_leaving_atom": 79}, {"atoms": "Ta6–O8", "group": "OH", "length_ang": 1.986, "bond_order": 0.77, "charge": -0.88, "hydrogen_bonds_accepted": 0, "angle_from_the_leaving_atom": 152}, {"atoms": "Ta6–O9", "group": "OH", "length_ang": 1.964, "bond_order": 0.83, "charge": -0.84, "hydrogen_bonds_accepted": 0, "angle_from_the_leaving_atom": 98}, {"atoms": "Ta6–O11", "group": "O", "length_ang": 1.793, "bond_order": 1.57, "charge": -0.83, "hydrogen_bonds_accepted": 1, "angle_from_the_leaving_atom": 100}, {"atoms": "Ta6–O13", "group": "OH₂", "length_ang": 2.379, "bond_order": 0.23, "charge": -0.75, "hydrogen_bonds_accepted": 0, "angle_from_the_leaving_atom": 78}]}, {"point": "saddle 1", "what": "Between the two ends of its descents, Ta6–N10 forms and H26 moves from N10 to O5.", "unstable_mode_per_cm": "131i", "that_mode_mostly_changes": ["Ta6–N10", "N10–H26"], "free_energy_at_25_C_kJ_per_mol": {"ωB97M-V": -39.4, "PBE0-D3(BJ)": -16.1, "r²SCAN-D4": -37.0, "LC-ωPBE-D3(BJ)": -38.4, "ωB97M-V in C-PCM": -82.6}, "energy_without_thermal_terms_by_ωB97M-V_kJ_per_mol": -115.0, "centre": "Ta6", "centre's_charge": 1.94, "centre's_neighbours": [{"atoms": "Ta6–O5", "group": "OH(Ta), which leaves", "length_ang": 2.107, "bond_order": 0.48, "charge": -0.79, "hydrogen_bonds_accepted": 0}, {"atoms": "Ta6–O7", "group": "OH", "length_ang": 2.039, "bond_order": 0.61, "charge": -0.86, "hydrogen_bonds_accepted": 1, "angle_from_the_leaving_atom": 80}, {"atoms": "Ta6–O8", "group": "OH", "length_ang": 1.981, "bond_order": 0.77, "charge": -0.88, "hydrogen_bonds_accepted": 0, "angle_from_the_leaving_atom": 85}, {"atoms": "Ta6–O9", "group": "O", "length_ang": 1.773, "bond_order": 1.64, "charge": -0.8, "hydrogen_bonds_accepted": 1, "angle_from_the_leaving_atom": 99}, {"atoms": "Ta6–N10", "group": "NH₃", "length_ang": 3.085, "bond_order": 0.07, "charge": -0.85, "hydrogen_bonds_accepted": 1, "angle_from_the_leaving_atom": 63}, {"atoms": "Ta6–O11", "group": "OH", "length_ang": 1.946, "bond_order": 0.89, "charge": -0.82, "hydrogen_bonds_accepted": 0, "angle_from_the_leaving_atom": 158}], "other_changing_bonds": [{"atoms": "N10–H26", "length_ang": 1.964, "bond_order": 0.07}]}, {"point": "intermediate 1", "what": "an intermediate with the bond whole, and a new group other than water on the metal", "molecules": "Ta₂H₁₃NO₁₀", "free_energy_at_25_C_kJ_per_mol": {"ωB97M-V": -80.9, "PBE0-D3(BJ)": -53.1, "r²SCAN-D4": -73.2, "LC-ωPBE-D3(BJ)": -81.7, "ωB97M-V in C-PCM": -124.2}, "energy_without_thermal_terms_by_ωB97M-V_kJ_per_mol": -162.2, "centre": "Ta6", "centre's_charge": 1.9, "centre's_neighbours": [{"atoms": "Ta6–O5", "group": "OH(Ta), which leaves", "length_ang": 2.093, "bond_order": 0.52, "charge": -0.81, "hydrogen_bonds_accepted": 0}, {"atoms": "Ta6–O3", "group": "OH₂", "length_ang": 2.341, "bond_order": 0.24, "charge": -0.76, "hydrogen_bonds_accepted": 0, "angle_from_the_leaving_atom": 80}, {"atoms": "Ta6–O7", "group": "OH", "length_ang": 1.96, "bond_order": 0.85, "charge": -0.83, "hydrogen_bonds_accepted": 0, "angle_from_the_leaving_atom": 158}, {"atoms": "Ta6–O8", "group": "OH", "length_ang": 1.981, "bond_order": 0.77, "charge": -0.82, "hydrogen_bonds_accepted": 1, "angle_from_the_leaving_atom": 90}, {"atoms": "Ta6–N10", "group": "NH₃", "length_ang": 2.305, "bond_order": 0.37, "charge": -0.79, "hydrogen_bonds_accepted": 0, "angle_from_the_leaving_atom": 80}, {"atoms": "Ta6–O11", "group": "O", "length_ang": 1.763, "bond_order": 1.76, "charge": -0.77, "hydrogen_bonds_accepted": 0, "angle_from_the_leaving_atom": 98}]}, {"point": "saddle 2", "what": "Between the two ends of its descents, Ta6–O5 breaks.", "unstable_mode_per_cm": "60i", "that_mode_mostly_changes": ["O5–Ta6"], "free_energy_at_25_C_kJ_per_mol": {"ωB97M-V": -35.9, "PBE0-D3(BJ)": -18.2, "r²SCAN-D4": -34.9, "LC-ωPBE-D3(BJ)": -36.9, "ωB97M-V in C-PCM": -73.4}, "energy_without_thermal_terms_by_ωB97M-V_kJ_per_mol": -118.4, "centre": "Ta6", "centre's_charge": 1.94, "centre's_neighbours": [{"atoms": "Ta6–O5", "group": "OH(Ta), which leaves", "length_ang": 3.283, "bond_order": 0, "charge": -0.84, "hydrogen_bonds_accepted": 1}, {"atoms": "Ta6–O7", "group": "OH", "length_ang": 1.941, "bond_order": 0.89, "charge": -0.85, "hydrogen_bonds_accepted": 0, "angle_from_the_leaving_atom": 55}, {"atoms": "Ta6–O8", "group": "O", "length_ang": 1.762, "bond_order": 1.74, "charge": -0.79, "hydrogen_bonds_accepted": 0, "angle_from_the_leaving_atom": 161}, {"atoms": "Ta6–O9", "group": "OH", "length_ang": 1.989, "bond_order": 0.74, "charge": -0.83, "hydrogen_bonds_accepted": 1, "angle_from_the_leaving_atom": 87}, {"atoms": "Ta6–N10", "group": "NH₃", "length_ang": 2.302, "bond_order": 0.37, "charge": -0.79, "hydrogen_bonds_accepted": 0, "angle_from_the_leaving_atom": 75}, {"atoms": "Ta6–O11", "group": "OH", "length_ang": 1.997, "bond_order": 0.7, "charge": -0.83, "hydrogen_bonds_accepted": 1, "angle_from_the_leaving_atom": 81}]}, {"point": "the products' complex", "molecules": "TaH₉NO₅⁺ + TaH₄O₅⁻", "free_energy_at_25_C_kJ_per_mol": {"ωB97M-V": -48.6, "PBE0-D3(BJ)": -32.6, "r²SCAN-D4": -49.5, "LC-ωPBE-D3(BJ)": -50.8, "ωB97M-V in C-PCM": -90.2}, "energy_without_thermal_terms_by_ωB97M-V_kJ_per_mol": -124.8, "centre": "Ta6", "centre's_charge": 1.98, "centre's_neighbours": [{"atoms": "Ta6–O5", "group": "OH(Ta), which leaves", "length_ang": 4.126, "bond_order": 0, "charge": -0.83, "hydrogen_bonds_accepted": 1}, {"atoms": "Ta6–O7", "group": "OH", "length_ang": 1.927, "bond_order": 0.94, "charge": -0.79, "hydrogen_bonds_accepted": 0}, {"atoms": "Ta6–O8", "group": "OH", "length_ang": 1.95, "bond_order": 0.87, "charge": -0.82, "hydrogen_bonds_accepted": 0}, {"atoms": "Ta6–O9", "group": "OH", "length_ang": 1.899, "bond_order": 1.02, "charge": -0.79, "hydrogen_bonds_accepted": 0}, {"atoms": "Ta6–N10", "group": "NH₃", "length_ang": 2.328, "bond_order": 0.34, "charge": -0.8, "hydrogen_bonds_accepted": 0}, {"atoms": "Ta6–O11", "group": "OH", "length_ang": 1.918, "bond_order": 0.94, "charge": -0.83, "hydrogen_bonds_accepted": 0}, {"atoms": "Ta6–O13", "group": "OH₂", "length_ang": 2.228, "bond_order": 0.34, "charge": -0.72, "hydrogen_bonds_accepted": 0}]}], "barrier": {"at_25_C_kJ_per_mol": {"ωB97M-V": 68.3, "PBE0-D3(BJ)": 61.2, "r²SCAN-D4": 65.9, "LC-ωPBE-D3(BJ)": 68.9, "ωB97M-V in C-PCM": 86.2}, "range_over_the_methods_kJ_per_mol": 25.0, "that_range_as_percent_of_ωB97M-V's_barrier": 37, "by_ωB97M-V_it_runs": "from intermediate 2, a side well that is reached more easily than that top, to saddle 2", "its_parts_by_ωB97M-V_kJ_per_mol": {"energy_in_a_vacuum": 118.1, "the_continuum": -56.4, "zero_point_energy": 3.9, "thermal_enthalpy": -3.8, "minus_T_times_entropy": 6.4}, "the_same_rise_by_the_structures'_B3LYP-D4_kJ_per_mol": 58.5}, "rates": [{"celsius": 25, "barrier_by_ωB97M-V_kJ_per_mol": 68.3, "log10_of_the_rate_per_second_with_1_mol_per_L_of_etchant": {"ωB97M-V": 0.8, "PBE0-D3(BJ)": 2.1, "r²SCAN-D4": 1.2, "LC-ωPBE-D3(BJ)": 0.7, "ωB97M-V in C-PCM": -2.3}}, {"celsius": 80, "barrier_by_ωB97M-V_kJ_per_mol": 69.4, "log10_of_the_rate_per_second_with_1_mol_per_L_of_etchant": {"ωB97M-V": 2.6, "PBE0-D3(BJ)": 3.7, "r²SCAN-D4": 3.0, "LC-ωPBE-D3(BJ)": 2.5, "ωB97M-V in C-PCM": 0.0}}], "another_path": {"mechanism": "binding first: the metal takes a new group, beside its waters or in place of one, and the bond breaks afterwards", "points": ["the reactants' complex", {"point": "saddle 3", "what": "Between the two ends of its descents, Ta6–N10 forms.", "unstable_mode_per_cm": "120i", "that_mode_mostly_changes": ["Ta6–N10"], "free_energy_at_25_C_kJ_per_mol": {"ωB97M-V": -53.0, "PBE0-D3(BJ)": -29.6, "r²SCAN-D4": -51.7, "LC-ωPBE-D3(BJ)": -51.3, "ωB97M-V in C-PCM": -94.8}, "energy_without_thermal_terms_by_ωB97M-V_kJ_per_mol": -129.3, "centre": "Ta6", "centre's_charge": 1.89, "centre's_neighbours": [{"atoms": "Ta6–O5", "group": "O(Ta), which leaves", "length_ang": 1.967, "bond_order": 0.75, "charge": -0.82, "hydrogen_bonds_accepted": 0}, {"atoms": "Ta6–O7", "group": "OH₂", "length_ang": 2.209, "bond_order": 0.36, "charge": -0.72, "hydrogen_bonds_accepted": 0, "angle_from_the_leaving_atom": 78}, {"atoms": "Ta6–O8", "group": "OH", "length_ang": 1.977, "bond_order": 0.78, "charge": -0.87, "hydrogen_bonds_accepted": 0, "angle_from_the_leaving_atom": 150}, {"atoms": "Ta6–O9", "group": "O", "length_ang": 1.763, "bond_order": 1.72, "charge": -0.8, "hydrogen_bonds_accepted": 0, "angle_from_the_leaving_atom": 103}, {"atoms": "Ta6–N10", "group": "NH₃", "length_ang": 2.99, "bond_order": 0.08, "charge": -0.85, "hydrogen_bonds_accepted": 1, "angle_from_the_leaving_atom": 84}, {"atoms": "Ta6–O11", "group": "OH", "length_ang": 1.96, "bond_order": 0.83, "charge": -0.85, "hydrogen_bonds_accepted": 0, "angle_from_the_leaving_atom": 95}]}, {"point": "intermediate 2", "what": "an intermediate with the bond whole, and a new group other than water on the metal", "molecules": "Ta₂H₁₃NO₁₀", "free_energy_at_25_C_kJ_per_mol": {"ωB97M-V": -104.2, "PBE0-D3(BJ)": -77.3, "r²SCAN-D4": -100.9, "LC-ωPBE-D3(BJ)": -105.8, "ωB97M-V in C-PCM": -159.6}, "energy_without_thermal_terms_by_ωB97M-V_kJ_per_mol": -180.1, "centre": "Ta6", "centre's_charge": 1.96, "centre's_neighbours": [{"atoms": "Ta6–O5", "group": "O(Ta), which leaves", "length_ang": 1.971, "bond_order": 0.77, "charge": -0.82, "hydrogen_bonds_accepted": 0}, {"atoms": "Ta6–O7", "group": "OH", "length_ang": 1.973, "bond_order": 0.83, "charge": -0.84, "hydrogen_bonds_accepted": 0, "angle_from_the_leaving_atom": 167}, {"atoms": "Ta6–O8", "group": "OH", "length_ang": 1.945, "bond_order": 0.89, "charge": -0.81, "hydrogen_bonds_accepted": 0, "angle_from_the_leaving_atom": 98}, {"atoms": "Ta6–O9", "group": "OH", "length_ang": 1.928, "bond_order": 0.94, "charge": -0.82, "hydrogen_bonds_accepted": 0, "angle_from_the_leaving_atom": 91}, {"atoms": "Ta6–N10", "group": "NH₃", "length_ang": 2.345, "bond_order": 0.33, "charge": -0.8, "hydrogen_bonds_accepted": 0, "angle_from_the_leaving_atom": 82}, {"atoms": "Ta6–O11", "group": "OH", "length_ang": 2.022, "bond_order": 0.67, "charge": -0.83, "hydrogen_bonds_accepted": 1, "angle_from_the_leaving_atom": 84}]}, {"point": "saddle 4", "what": "Between the two ends of its descents, Ta6–O5 breaks.", "unstable_mode_per_cm": "42i", "that_mode_mostly_changes": ["O5–Ta6"], "free_energy_at_25_C_kJ_per_mol": {"ωB97M-V": -29.2, "PBE0-D3(BJ)": -12.7, "r²SCAN-D4": -28.5, "LC-ωPBE-D3(BJ)": -27.5, "ωB97M-V in C-PCM": -55.1}, "energy_without_thermal_terms_by_ωB97M-V_kJ_per_mol": -119.5, "centre": "Ta6", "centre's_charge": 1.92, "centre's_neighbours": [{"atoms": "Ta6–O5", "group": "O(Ta), which leaves", "length_ang": 3.322, "bond_order": 0, "charge": -0.78, "hydrogen_bonds_accepted": 1}, {"atoms": "Ta6–O7", "group": "OH", "length_ang": 1.959, "bond_order": 0.83, "charge": -0.87, "hydrogen_bonds_accepted": 0, "angle_from_the_leaving_atom": 56}, {"atoms": "Ta6–O8", "group": "O", "length_ang": 1.767, "bond_order": 1.72, "charge": -0.81, "hydrogen_bonds_accepted": 0, "angle_from_the_leaving_atom": 162}, {"atoms": "Ta6–O9", "group": "OH", "length_ang": 1.942, "bond_order": 0.88, "charge": -0.86, "hydrogen_bonds_accepted": 0, "angle_from_the_leaving_atom": 83}, {"atoms": "Ta6–N10", "group": "NH₃", "length_ang": 2.297, "bond_order": 0.38, "charge": -0.79, "hydrogen_bonds_accepted": 0, "angle_from_the_leaving_atom": 75}, {"atoms": "Ta6–O11", "group": "OH", "length_ang": 2.021, "bond_order": 0.67, "charge": -0.83, "hydrogen_bonds_accepted": 1, "angle_from_the_leaving_atom": 86}]}, "the products' complex"], "barrier_at_25_C_kJ_per_mol": {"ωB97M-V": 75.0, "PBE0-D3(BJ)": 64.5, "r²SCAN-D4": 72.3, "LC-ωPBE-D3(BJ)": 78.3, "ωB97M-V in C-PCM": 104.4}}, "net_reaction": {"about": "That bond's reaction with the neutral reagent, between separate molecules in the continuum with no explicit water, each at 1 mol/L but for water, which is pure. Against eight measured equilibria, ωB97M-V's net reactions are 28 kJ/mol (109%) too favourable for the four in which HF replaces a borate's OH, and 6 (47%) off on average for the rest.", "smiles": "N + [O]=[Ta]([OH])([OH])[O][Ta](=[O])([OH])[OH] >> [NH2][Ta](=[O])([OH])[OH] + [O]=[Ta]([OH])([OH])[OH]", "free_energy_at_25_C_kJ_per_mol": {"ωB97M-V": 57.2, "PBE0-D3(BJ)": 56.1, "r²SCAN-D4": 59.9, "LC-ωPBE-D3(BJ)": 58.9, "CCSD(T)": 63.7, "ωB97M-V in C-PCM": 57.0}, "energy_without_thermal_terms_by_ωB97M-V_kJ_per_mol": 70.8}, "other_saddles_or_held_points": {"about": "These are the structures' own B3LYP-D4 energies, with no thermal terms, above the reactants' complex. None is on the paths above.", "list": [{"between": ["intermediate 2", "intermediate 1"], "is_a_saddle": true, "energy_kJ_per_mol": 70.2, "changing_bonds_ang": ["O–H 1.32", "O–H 1.48", "O–H 1.05", "O–H 1.12"]}]}, "starts_in_the_search": 10695, "series": ["MO(OH)₂–OMO(OH)₂, in which what changes is the element M", "TaO(OH)₂–OTaO(OH)₂ with each etchant"], "structures_ang": {"the separate cluster": ["O -0.142 1.440 -2.378", "Ta -0.532 1.682 -0.681", "O -2.404 2.093 -0.513", "O 0.510 3.146 0.005", "O -0.118 0.062 0.274", "Ta 0.558 -1.716 0.570", "O 1.246 -2.305 -0.937", "O -0.866 -2.887 1.118", "O 1.922 -1.690 1.924", "H -3.028 2.115 -1.255", "H 1.171 3.635 -0.509", "H -1.169 -3.655 0.610", "H 2.852 -1.922 1.772"], "the reactants' complex": ["O 0.703 -1.517 -3.033", "Ta -0.034 -1.523 -1.414", "O -2.044 -1.321 -1.570", "O -0.288 -3.466 -1.108", "O -0.076 0.354 -0.873", "Ta -0.498 1.667 0.506", "O 0.121 -0.100 1.769", "O -1.320 2.188 2.237", "O -1.385 2.995 -0.639", "N 3.053 0.673 -0.178", "O 1.084 2.497 0.656", "O 1.434 -1.602 0.032", "O -2.521 0.420 0.384", "H -2.563 -2.131 -1.684", "H -0.638 -3.809 -0.272", "H -2.022 1.660 2.643", "H 0.495 0.084 2.644", "H -2.292 2.821 -0.932", "H 2.551 -0.246 -0.105", "H 3.334 0.835 -1.150", "H 3.889 0.670 0.415", "H 2.395 1.433 0.130", "H 1.791 -2.477 0.245", "H 0.722 -0.742 1.291", "H -3.378 0.871 0.377", "H -2.514 -0.237 -0.369"], "saddle 1": ["O -1.298 -1.922 0.097", "Ta 0.522 -1.615 1.391", "O -0.673 -0.647 2.551", "O 2.078 -1.367 2.503", "O 0.511 0.251 0.365", "Ta -0.852 1.830 0.065", "O -1.783 0.354 -0.989", "O 0.723 3.017 0.257", "O -1.647 1.814 1.650", "N 1.023 1.109 -2.277", "O -1.835 3.198 -0.910", "O 0.085 -3.391 2.015", "O 1.527 -2.180 -0.180", "H -1.105 0.224 2.407", "H 2.963 -1.654 2.229", "H 1.548 2.693 0.643", "H -1.563 -1.066 -0.391", "H 0.524 1.859 -2.763", "H 0.904 0.273 -2.854", "H 2.014 1.359 -2.319", "H -1.687 3.395 -1.848", "H 1.629 -1.822 -1.072", "H -0.697 -3.915 1.786", "H -2.688 0.540 -1.280", "H -1.202 -2.612 -0.578", "H 0.982 0.275 -0.499"], "intermediate 1": ["O 0.919 -2.455 1.292", "Ta -0.642 -2.069 0.128", "O -0.973 1.578 0.697", "O 0.153 -3.238 -1.234", "O 0.684 -0.402 -0.512", "Ta 0.550 1.608 -1.080", "O 0.311 3.542 -0.874", "O -1.047 1.194 -2.178", "O -1.847 -3.487 0.712", "N 1.948 1.785 0.743", "O 1.876 1.633 -2.242", "O -1.271 -0.834 1.618", "O -1.856 -1.171 -1.073", "H -1.832 2.002 0.546", "H 0.945 -3.780 -1.112", "H -0.942 1.101 -3.137", "H -1.157 0.673 1.105", "H 2.480 2.660 0.729", "H 2.633 1.025 0.803", "H 1.422 1.774 1.621", "H -2.492 -3.320 1.416", "H 1.597 -0.728 -0.513", "H -0.866 -0.917 2.493", "H -0.286 3.916 -0.208", "H 1.386 -1.776 1.798", "H -1.694 -0.315 -1.538"], "saddle 2": ["O 0.840 2.705 -1.438", "Ta -0.571 2.150 -0.168", "O -1.805 1.133 0.896", "O -0.417 3.620 1.083", "O 0.847 0.922 0.587", "Ta -0.055 -2.198 1.069", "O 0.873 -1.094 2.369", "O -0.030 -3.882 1.587", "O -1.837 -1.489 1.598", "N 2.029 -2.324 0.099", "O -0.569 -2.000 -0.850", "O -0.918 0.482 -1.684", "O -1.902 3.058 -1.297", "H -1.877 0.188 1.178", "H 0.099 4.414 0.876", "H -0.416 0.589 -2.507", "H -2.645 -1.962 1.348", "H 2.750 -2.588 0.778", "H 2.082 -3.001 -0.668", "H 2.310 -1.418 -0.289", "H -0.249 -2.602 -1.538", "H 1.709 0.860 0.153", "H -0.774 -0.466 -1.384", "H 0.972 -0.193 1.967", "H -2.151 2.802 -2.196", "H 1.705 2.294 -1.568"], "the products' complex": ["O 2.073 0.495 -1.751", "Ta 2.162 -1.248 -1.361", "O 1.834 -1.538 0.618", "O 2.412 -2.345 -3.004", "O 0.189 -1.675 -1.480", "Ta -0.919 1.545 0.850", "O -0.727 2.740 2.350", "O -2.279 2.626 -0.035", "O 0.577 2.043 -0.208", "N -2.784 0.605 1.879", "O -0.132 -0.038 1.595", "O 4.085 -1.467 -1.013", "O -1.518 0.101 -0.738", "H 2.620 -1.479 1.183", "H 1.624 -2.534 -3.535", "H -3.128 2.438 -0.458", "H -3.229 -0.094 1.278", "H 1.167 1.489 -0.799", "H -2.534 0.124 2.748", "H -0.128 -2.575 -1.313", "H 0.603 -0.610 1.229", "H -3.505 1.293 2.114", "H 4.478 -2.299 -0.710", "H -0.190 2.540 3.131", "H -0.854 -0.618 -1.024", "H -1.896 0.481 -1.546"], "saddle 3": ["O -0.330 -2.478 1.763", "Ta 0.917 -0.975 1.592", "O -0.999 0.260 1.495", "O 2.504 -2.069 1.640", "O 0.762 -0.782 -0.313", "Ta 0.450 0.116 -2.035", "O 0.850 1.825 -0.693", "O -0.389 1.575 -3.073", "O 1.999 -0.069 -2.858", "N -2.331 0.448 -0.989", "O -0.626 -1.329 -2.805", "O 0.810 -0.614 3.525", "O 1.784 0.873 1.464", "H -1.727 -0.011 2.077", "H 2.945 -2.395 0.840", "H -0.900 2.299 -2.685", "H 1.860 1.437 2.247", "H -3.025 -0.104 -0.477", "H -2.463 0.188 -1.970", "H -2.630 1.424 -0.916", "H -0.228 -1.964 -3.418", "H 1.225 2.647 -1.041", "H 0.909 0.229 3.987", "H 1.292 1.581 0.198", "H -1.290 -2.416 1.867", "H -1.369 0.304 0.575"], "intermediate 2": ["O 2.518 1.842 0.587", "Ta 0.567 1.886 0.542", "O 0.589 0.266 2.129", "O 0.577 3.245 -0.854", "O 0.322 0.322 -0.558", "Ta -0.825 -1.232 -0.947", "O -1.668 -3.009 -1.110", "O -0.933 -1.006 -2.876", "O -2.398 -0.217 -0.485", "N 1.234 -2.204 -1.508", "O -0.294 -1.829 0.910", "O 0.618 3.040 2.163", "O -1.432 1.949 0.739", "H 3.134 2.256 1.207", "H -0.258 3.546 -1.242", "H -0.534 -1.488 -3.613", "H -2.226 0.643 -0.009", "H 1.135 -3.123 -1.949", "H 1.824 -2.336 -0.682", "H 1.769 -1.623 -2.161", "H 0.243 -0.620 1.786", "H -0.344 -2.739 1.233", "H -0.106 3.086 2.802", "H -1.736 -3.663 -0.400", "H -1.906 2.544 1.337", "H 0.129 0.463 2.959"], "saddle 4": ["O 0.895 2.252 -2.128", "Ta 0.108 1.587 -0.448", "O -1.398 0.895 0.665", "O 0.506 3.157 0.663", "O 1.425 0.545 0.137", "Ta 0.353 -2.547 0.705", "O 2.087 -2.129 -0.108", "O 0.321 -4.270 1.101", "O -1.129 -1.637 1.568", "N 1.450 -1.916 2.622", "O -0.619 -2.396 -1.060", "O -0.771 0.090 -1.864", "O -1.729 2.888 -1.304", "H -2.321 0.993 0.388", "H -0.052 3.944 0.574", "H -0.748 -0.877 -1.560", "H -1.266 -0.682 1.326", "H 0.916 -2.131 3.469", "H 2.369 -2.356 2.724", "H 1.608 -0.904 2.625", "H -0.274 -2.918 -1.800", "H -1.508 3.688 -1.807", "H -0.363 0.108 -2.745", "H 2.177 -1.155 -0.203", "H -2.421 3.154 -0.677", "H 0.383 2.618 -2.863"]}, "run_times": ["search by a learned potential (OrbMol-v2) plus a model of solvation (26 atoms): 910 s on 32 vCPUs (AMD EPYC).", "convergence of saddles, with the descents to their ends, by B3LYP-D4 in C-PCM water, in PySCF, 9 runs (26 atoms): 600 to 1,375 s each on 16 vCPUs (AMD EPYC, Intel Xeon).", "relaxation of the lowest candidates by B3LYP-D4 in C-PCM water, in PySCF, 6 runs (26 atoms): 412 to 785 s each on 16 vCPUs (AMD EPYC, Intel Xeon).", "search by a learned potential (OrbMol-v2) plus a model of solvation, 7 runs (9 to 26 atoms): 14 to 973 s each on 16 vCPUs (AMD EPYC).", "vibrations by B3LYP-D4 in C-PCM water, in PySCF, 8 runs (26 atoms): 541 to 911 s each on 32 vCPUs (AMD EPYC, Intel Xeon).", "def2-TZVPD single points in PySCF, in four functionals in SMD water, and in ωB97M-V also in C-PCM and a vacuum, 13 runs (26 atoms): 665 to 997 s each on 8 vCPUs (AMD EPYC, Intel Xeon).", "relaxation of the lowest candidates by B3LYP-D4 in C-PCM water, in PySCF (13 atoms): 449 s on 8 vCPUs (AMD EPYC).", "vibrations by B3LYP-D4 in C-PCM water, in PySCF (13 atoms): 232 s on 16 vCPUs (AMD EPYC).", "relaxation of the lowest candidates by B3LYP-D4 in C-PCM water, in PySCF, 5 runs (4 to 13 atoms): 19 to 118 s each on 4 vCPUs (AMD EPYC, Intel Xeon).", "vibrations by B3LYP-D4 in C-PCM water, in PySCF, 5 runs (4 to 13 atoms): 12 to 175 s each on 4 vCPUs (AMD EPYC, Intel Xeon).", "search by a learned potential (OrbMol-v2) plus a model of solvation, 3 runs (4 to 9 atoms): 14 to 246 s each on 4 vCPUs (AMD EPYC).", "def2-TZVPD single points in PySCF, in four functionals in SMD water, and in ωB97M-V also in C-PCM and a vacuum, 6 runs (4 to 13 atoms): 14 to 359 s each on 4 vCPUs (AMD EPYC)."]}